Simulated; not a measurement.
{"formula": "CaAl", "space_group": "Cmcm", "property": "relaxed structure and formation energy", "method": {"name": "r²SCAN", "program": "dft", "known_error": "On alloys and other crystals with few anions or none in our tests, it missed measured formation enthalpies by 0.05 eV per atom and volumes by 1.5% on average. Its competing phases and elements may have used any of our builds. Put on one zero, their energies agreed within 0.13 meV per atom in nine of ten, but about one magnetic run in fifty ended in another state."}, "notes": ["A learned potential took the relaxation's first steps, and DFT finished it. No distortion of lower symmetry was looked for, except any that an order of spins or orbitals brings, so the crystal may be unstable against one.", "The hull is built from a list of measured and predicted phases of these elements, in the same method. Most of those were relaxed by a learned potential and then loosely by DFT, which in a few left the potential's cell as it was.", "The states at the Fermi level are averaged over about 0.1 eV.", "The formation energy is relative to fcc Ca and fcc Al."], "structure": {"cell": {"a": 4.072, "b": 11.924, "c": 4.527}, "sites": [["Ca", "4c", 0, 0.1503, 0.25], ["Al", "4c", 0, 0.4367, 0.25]], "relaxed_in": "r²SCAN", "before_relaxation": {"source": "a calculated one, made by putting other elements into a structure from the Materials Project or the Crystallography Open Database and relaxing it with the learned potential PET-OMat", "space_group": "Cmcm", "cell": {"a": 4.062, "b": 11.887, "c": 4.567}, "sites": [["Ca", "4c", 0, 0.1502, 0.25], ["Al", "4c", 0, 0.4365, 0.25]]}}, "values": {"formation_energy_eV_per_atom": -0.258, "energy_above_hull_meV_per_atom": 31, "cohesive_energy_eV_per_atom": 3.1, "band_gap_eV": 0.0, "states_at_fermi_level_per_eV_per_atom": 0.44, "unenhanced_sommerfeld_coefficient_mJ_per_K2_per_mol_of_atoms": 1.05, "density_g_per_cm3": 2.03, "volume_Å3_per_atom": 27.47, "magnetic_order": "none", "dimensions_of_bonding": 3, "is_polar": false, "nearest_neighbours_Å": {"Al–Al": 2.72, "Ca–Al": 3.22}, "neighbours": {"Ca": "7 Al (4 at 3.22, 2 at 3.26 and 1 at 3.41 Å) and 4 Ca at 3.86 Å", "Al": "2 Al at 2.72 Å (113° apart) and 7 Ca (4 at 3.22, 2 at 3.26 and 1 at 3.41 Å)"}, "lowest_mixture_of_other_formulas": [{"formula": "Ca4Al5", "space_group": "P6_3/mmc", "share_of_atoms": 0.804, "formation_energy_eV_per_atom": -0.315, "structure_is_by_analogy": true}, {"formula": "Ca8Al3", "space_group": "P-1", "share_of_atoms": 0.196, "formation_energy_eV_per_atom": -0.185, "structure_is_from": "the Materials Project"}], "energy_above_that_mixture_meV_per_atom": 31}, "notes_on_the_results": {"notes": ["Another structure of this formula, one built by analogy with a form of EuAl, in space group Pmmn, lies 31 meV per atom below the crystal. That structure has a formation energy of −0.289 eV per atom and 26.1 Å³ per atom, and is listed with 20 atoms in its primitive cell. On its own mesh of k-points, that structure's gap is zero in r²SCAN.", "The relaxed crystal is itself among the listed phases, one built by analogy with a form of CaGa.", "No moments survive from a start with parallel spins."]}, "run_times": {"relaxation_and_ground_state": ["The learned potential PET-MAD, first guess at the structure, which DFT may not use (4 atoms): 10 s on 4 vCPUs (Intel Xeon).", "r²SCAN single point, 3 runs (4 atoms): from 5 s (270 k-points, light settings) to 7 s (270 k-points, spin-polarised, light settings) on 4 vCPUs (Intel Xeon), summing to 19 s.", "r²SCAN relaxation (4 atoms, 320 k-points, 5 steps): 14 s on 4 vCPUs (Intel Xeon).", "r²SCAN relaxation (4 atoms, 1,920 k-points, 7 steps): 17 s on 16 vCPUs (Intel Xeon).", "r²SCAN single point with band energies (4 atoms, 400 k-points, bands at 318 k-points): 11 s on 4 vCPUs (Intel Xeon).", "Together these used 8.1 vCPU-minutes."]}}